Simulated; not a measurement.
{"formula": "BiSiF7", "space_group": "P2_1", "property": "infrared spectrum", "method": {"name": "r²SCAN, from the harmonic vibrations at Γ and the Born charges", "program": "dft", "known_error": "In our tests of r²SCAN on 200 measured infrared and Raman lines of 41 crystals, half of the frequencies were within 1.6% and nine in ten within 7%, soft ones worst, but no intensity was compared with a measurement."}, "notes": ["By symmetry, the optical modes are 26A + 25B, seen in both Raman and infrared spectra.", "Only a few kinds of bond are examined in naming a mode's motion, so it may also stretch others.", "The lines are at their harmonic, transverse frequencies. Stability away from Γ wasn't calculated. Intensities are areas, averaged over directions and for a mole of the formula as it's written. A relative one has the largest as 100. Brackets give the direction of the field that is absorbed. Only the main shares of the kinetic energy are given.", "r²SCAN can greatly overstate the polar distortion of a salt of Pb or Bi, and the frequencies and the static permittivity may then be well off.", "The values leave out spin–orbit coupling.", "The remaining notes are on the crystal's structure and ground state.", "Without spin–orbit coupling, the gap in r²SCAN of a compound of Pb, Bi or Po can be far wider than the real one, as it is in PbTe and Bi₂Te₃.", "With spin–orbit coupling a gap in r²SCAN is usually too narrow, so it needn't be nearer the real one than the gap without."], "values": {"infrared_active_lines": 51, "strongest_line_cm-1": 695, "its_intensity_km_per_mol": 885, "total_intensity_km_per_mol": 4416, "highest_polar_longitudinal_frequency_cm-1": 834, "lines": [{"frequency_cm-1": 59, "symmetry": "A (∥ b)", "relative_intensity": 0, "raman_active": true, "kinetic_energy": "F 91%", "motion": "turns SiF₆ groups"}, {"frequency_cm-1": 65, "symmetry": "B (⊥ b)", "relative_intensity": 0, "raman_active": true, "kinetic_energy": "F 94%", "motion": "turns SiF₆ groups"}, {"frequency_cm-1": 71, "symmetry": "A (∥ b)", "relative_intensity": 0, "raman_active": true, "kinetic_energy": "Bi 77%, F 19%"}, {"frequency_cm-1": 76, "symmetry": "B (⊥ b)", "relative_intensity": 0, "raman_active": true, "kinetic_energy": "F 70%, Bi 26%"}, {"frequency_cm-1": 86, "symmetry": "B (⊥ b)", "relative_intensity": 1, "raman_active": true, "kinetic_energy": "F 72%, Bi 22%"}, {"frequency_cm-1": 93, "symmetry": "A (∥ b)", "relative_intensity": 0, "raman_active": true, "kinetic_energy": "F 86%", "motion": "turns SiF₆ groups"}, {"frequency_cm-1": 105, "symmetry": "A (∥ b)", "relative_intensity": 12, "raman_active": true, "kinetic_energy": "F 62%, Bi 33%"}, {"frequency_cm-1": 111, "symmetry": "B (⊥ b)", "relative_intensity": 12, "raman_active": true, "kinetic_energy": "F 53%, Bi 40%", "motion": "shifts SiF₆ groups"}, {"frequency_cm-1": 119, "symmetry": "A (∥ b)", "relative_intensity": 0, "raman_active": true, "kinetic_energy": "Bi 63%, F 37%"}, {"frequency_cm-1": 126, "symmetry": "A (∥ b)", "relative_intensity": 3, "raman_active": true, "kinetic_energy": "F 91%", "motion": "turns SiF₆ groups"}, {"frequency_cm-1": 130, "symmetry": "B (⊥ b)", "relative_intensity": 14, "raman_active": true, "kinetic_energy": "F 52%, Bi 44%"}, {"frequency_cm-1": 135, "symmetry": "A (∥ b)", "relative_intensity": 5, "raman_active": true, "kinetic_energy": "F 73%, Bi 19%", "motion": "shifts SiF₆ groups"}, {"frequency_cm-1": 144, "symmetry": "B (⊥ b)", "relative_intensity": 27, "raman_active": true, "kinetic_energy": "F 64%, Bi 32%"}, {"frequency_cm-1": 148, "symmetry": "B (⊥ b)", "relative_intensity": 6, "raman_active": true, "kinetic_energy": "F 95%", "motion": "turns SiF₆ groups"}, {"frequency_cm-1": 157, "symmetry": "A (∥ b)", "relative_intensity": 0, "raman_active": true, "kinetic_energy": "F 84%", "motion": "shifts SiF₆ groups"}, {"frequency_cm-1": 209, "symmetry": "A (∥ b)", "relative_intensity": 0, "raman_active": true, "kinetic_energy": "F 98%"}, {"frequency_cm-1": 221, "symmetry": "B (⊥ b)", "relative_intensity": 2, "raman_active": true, "kinetic_energy": "F 96%"}, {"frequency_cm-1": 229, "symmetry": "A (∥ b)", "relative_intensity": 6, "raman_active": true, "kinetic_energy": "F 82%, Bi 17%"}, {"frequency_cm-1": 241, "symmetry": "A (∥ b)", "relative_intensity": 0, "raman_active": true, "kinetic_energy": "F 100%", "motion": "bends SiF₆ groups"}, {"frequency_cm-1": 246, "symmetry": "B (⊥ b)", "relative_intensity": 1, "raman_active": true, "kinetic_energy": "F 99%", "motion": "bends SiF₆ groups"}, {"frequency_cm-1": 248, "symmetry": "B (⊥ b)", "relative_intensity": 4, "raman_active": true, "kinetic_energy": "F 96%"}, {"frequency_cm-1": 265, "symmetry": "A (∥ b)", "relative_intensity": 0, "raman_active": true, "kinetic_energy": "F 99%", "motion": "bends SiF₆ groups"}, {"frequency_cm-1": 272, "symmetry": "B (⊥ b)", "relative_intensity": 0, "raman_active": true, "kinetic_energy": "F 100%", "motion": "bends SiF₆ groups"}, {"frequency_cm-1": 278, "symmetry": "A (∥ b)", "relative_intensity": 1, "raman_active": true, "kinetic_energy": "F 99%", "motion": "bends SiF₆ groups"}, {"frequency_cm-1": 286, "symmetry": "B (⊥ b)", "relative_intensity": 0, "raman_active": true, "kinetic_energy": "F 99%"}, {"frequency_cm-1": 329, "symmetry": "A (∥ b)", "relative_intensity": 17, "raman_active": true, "kinetic_energy": "F 99%", "motion": "stretches Bi–F"}, {"frequency_cm-1": 340, "symmetry": "B (⊥ b)", "relative_intensity": 23, "raman_active": true, "kinetic_energy": "F 99%", "motion": "stretches Bi–F"}, {"frequency_cm-1": 368, "symmetry": "A (∥ b)", "relative_intensity": 0, "raman_active": true, "kinetic_energy": "F 100%", "motion": "bends SiF₆ groups"}, {"frequency_cm-1": 377, "symmetry": "B (⊥ b)", "relative_intensity": 0, "raman_active": true, "kinetic_energy": "F 100%", "motion": "bends SiF₆ groups"}, {"frequency_cm-1": 388, "symmetry": "A (∥ b)", "relative_intensity": 2, "raman_active": true, "kinetic_energy": "F 99%", "motion": "bends SiF₆ groups"}, {"frequency_cm-1": 389, "symmetry": "B (⊥ b)", "relative_intensity": 1, "raman_active": true, "kinetic_energy": "F 100%", "motion": "bends SiF₆ groups"}, {"frequency_cm-1": 392, "symmetry": "B (⊥ b)", "relative_intensity": 3, "raman_active": true, "kinetic_energy": "F 100%", "motion": "bends SiF₆ groups"}, {"frequency_cm-1": 397, "symmetry": "A (∥ b)", "relative_intensity": 0, "raman_active": true, "kinetic_energy": "F 100%", "motion": "bends SiF₆ groups"}, {"frequency_cm-1": 439, "symmetry": "A (∥ b)", "relative_intensity": 4, "raman_active": true, "kinetic_energy": "F 95%", "motion": "stretches Si–F antisymmetrically"}, {"frequency_cm-1": 456, "symmetry": "B (⊥ b)", "relative_intensity": 4, "raman_active": true, "kinetic_energy": "F 85%", "motion": "stretches Si–F antisymmetrically"}, {"frequency_cm-1": 465, "symmetry": "A (∥ b)", "relative_intensity": 0, "raman_active": true, "kinetic_energy": "F 85%", "motion": "stretches Bi–F"}, {"frequency_cm-1": 469, "symmetry": "B (⊥ b)", "relative_intensity": 5, "raman_active": true, "kinetic_energy": "F 75%, Si 24%", "motion": "bends SiF₆ groups"}, {"frequency_cm-1": 470, "symmetry": "A (∥ b)", "relative_intensity": 1, "raman_active": true, "kinetic_energy": "F 84%, Si 15%", "motion": "bends SiF₆ groups"}, {"frequency_cm-1": 473, "symmetry": "B (⊥ b)", "relative_intensity": 1, "raman_active": true, "kinetic_energy": "F 82%, Si 17%", "motion": "bends SiF₆ groups"}, {"frequency_cm-1": 483, "symmetry": "B (⊥ b)", "relative_intensity": 0, "raman_active": true, "kinetic_energy": "F 80%, Si 19%", "motion": "bends SiF₆ groups"}, {"frequency_cm-1": 486, "symmetry": "A (∥ b)", "relative_intensity": 0, "raman_active": true, "kinetic_energy": "F 86%", "motion": "bends SiF₆ groups"}, {"frequency_cm-1": 490, "symmetry": "A (∥ b)", "relative_intensity": 0, "raman_active": true, "kinetic_energy": "F 82%, Si 16%", "motion": "bends SiF₆ groups"}, {"frequency_cm-1": 559, "symmetry": "B (⊥ b)", "relative_intensity": 9, "raman_active": true, "kinetic_energy": "F 96%", "motion": "stretches Si–F antisymmetrically"}, {"frequency_cm-1": 652, "symmetry": "B (⊥ b)", "relative_intensity": 36, "raman_active": true, "kinetic_energy": "F 61%, Si 39%", "motion": "stretches Si–F antisymmetrically"}, {"frequency_cm-1": 661, "symmetry": "A (∥ b)", "relative_intensity": 78, "raman_active": true, "kinetic_energy": "F 50%, Si 50%", "motion": "stretches Si–F antisymmetrically"}, {"frequency_cm-1": 683, "symmetry": "B (⊥ b)", "relative_intensity": 43, "raman_active": true, "kinetic_energy": "Si 50%, F 49%", "motion": "stretches Si–F antisymmetrically"}, {"frequency_cm-1": 692, "symmetry": "A (∥ b)", "relative_intensity": 22, "raman_active": true, "kinetic_energy": "F 59%, Si 41%", "motion": "stretches Si–F"}, {"frequency_cm-1": 695, "symmetry": "B (⊥ b)", "relative_intensity": 100, "raman_active": true, "kinetic_energy": "Si 60%, F 40%", "motion": "stretches Si–F antisymmetrically"}, {"frequency_cm-1": 701, "symmetry": "A (∥ b)", "relative_intensity": 4, "raman_active": true, "kinetic_energy": "Si 61%, F 38%", "motion": "stretches Si–F antisymmetrically"}, {"frequency_cm-1": 707, "symmetry": "B (⊥ b)", "relative_intensity": 44, "raman_active": true, "kinetic_energy": "F 73%, Si 27%", "motion": "stretches Si–F"}, {"frequency_cm-1": 714, "symmetry": "A (∥ b)", "relative_intensity": 1, "raman_active": true, "kinetic_energy": "F 66%, Si 34%", "motion": "stretches Si–F"}]}, "structure": {"cell": {"a": 5.915, "b": 5.185, "c": 7.864, "beta": 100.4}, "sites": [["Bi", "2a", 0.1689, 0, 0.1841], ["Si", "2a", 0.2996, 0.0233, 0.7174], ["F", "2a", 0.0681, 0.8357, 0.7176], ["F", "2a", 0.1031, 0.6301, 0.0387], ["F", "2a", 0.127, 0.2921, 0.7105], ["F", "2a", 0.2535, 0.0156, 0.5013], ["F", "2a", 0.3488, 0.0452, 0.9386], ["F", "2a", 0.4739, 0.7227, 0.2852], ["F", "2a", 0.4752, 0.7674, 0.732]], "relaxed_in": "r²SCAN", "starting_structure": "a guess, made by putting other elements into another crystal's structure, and relaxing or resizing it with learned potentials"}, "ground_state": {"method": "r²SCAN", "program": "dft", "energy_above_hull_meV_per_atom": 0, "magnetic_order": "none"}, "notes_on_the_results": {"notes": ["The Born charges, as means over directions and each element's atoms, are 4.40 for Bi, 4.20 for Si and −1.23 for F. A line's dipole needn't follow from the mean Born charges, since their principal values run from −2.67 to −0.54 for F."]}, "run_times": {"this_property": ["r²SCAN DFPT Γ-point phonons, permittivity and Born charges with their ground state (18 atoms, 48 k-points, further k-points of its own for the field's response): 45 s on 16 vCPUs (AMD EPYC)."]}}